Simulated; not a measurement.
{"formula": "Mg2MnTi3S8", "space_group": "R-3m", "property": "Bader charges", "method": {"name": "r²SCAN, with Bader's analysis of the density", "program": "our DFT code", "known_error": "In our tests on over 100 crystals, our DFT code's and VASP's mean charges of an element differed by 0.01 e in the median, and by about 0.3 e at most, in perchlorates, where our DFT code's match a calculation with all the electrons."}, "notes": ["A Bader charge is not an oxidation state: in a salt it's usually smaller, and in an alloy it also counts how the atoms share the space.", "Our own script averages the atoms' charges, and gives any maximum of the density on a bond between two like atoms of a non-metal or metalloid to those atoms.", "Electrons between the atoms, as in an electride, count as an atom's unless the density has a maximum there.", "The remaining notes are on the crystal's structure and ground state.", "Without a U, r²SCAN can turn an insulating sulfide or selenide with moments into a metal, as r²SCAN did GaV₄S₈ in our tests, though most such metals had no gap in HSE06 either.", "r²SCAN can give a metal moments that are too large, or that the real one lacks, and can choose the wrong order."], "caution": "The crystal's structure or ground state is in some doubt; see the notes after the results.", "structure": {"cell": {"a": 7.261, "c": 18.287}, "sites": [["Mg", "6c", 0, 0, 0.3757], ["Mn", "3a", 0, 0, 0], ["Ti", "9d", 0.5, 0, 0.5], ["S", "6c", 0, 0, 0.2418], ["S", "18h", 0.1546, 0.8454, 0.0894]], "relaxed_in": "r²SCAN", "starting_structure": "a calculated one from the Alexandria database"}, "values": {"mean_charges_e": {"Mg": 1.68, "Mn": 1.32, "Ti": 1.81, "S": -1.26}, "mean_basin_volumes_Å3": {"Mg": 6.4, "Mn": 11.1, "Ti": 9.5, "S": 28.2}}, "ground_state": {"method": "r²SCAN", "program": "our DFT code", "energy_above_hull_meV_per_atom": 67, "magnetic_order": "ferromagnetic", "kind_of_order_is_decided_in_this_method": false}, "notes_on_the_results": {"notes": ["The remaining notes are on the crystal's structure and ground state.", "The magnetic order is undecided, since the lowest states are too close to rank with confidence."]}, "run_times": {"this_property": ["Our DFT code, r²SCAN single point with Bader charges (14 atoms, 400 k-points, spin-polarised): 27 s on 16 vCPUs (AMD EPYC)."]}}